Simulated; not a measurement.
{"formula": "AgPdO2", "space_group": "I4_122", "property": "relaxed structure and formation energy", "method": {"name": "r²SCAN", "program": "dft", "known_error": "On oxides and halides in our tests, it missed measured formation enthalpies by 0.07 eV per atom and volumes by 1% on average. Its competing phases and elements may have used any of our builds. Put on one zero, their energies agreed within 0.13 meV per atom in nine of ten, but about one magnetic run in fifty ended in another state."}, "notes": ["A learned potential took the relaxation's first steps, and DFT finished it. No distortion of lower symmetry was looked for, except any that an order of spins or orbitals brings, so the crystal may be unstable against one.", "The hull is built from a list of measured and predicted phases of these elements, in the same method. Most of those were relaxed by a learned potential and then loosely by DFT, which in a few left the potential's cell as it was.", "In our tests the cohesive energies of 22 transition metals missed by 0.4 eV per atom on average, and a compound carries its elements' errors in proportion.", "The formation energy is relative to fcc Ag, fcc Pd (ferromagnetic in r²SCAN, unlike the real metal; the moments lower that metal by about 10 meV per Pd atom) and O₂ molecules.", "Its gap is called direct or indirect in the zone of the magnetic cell, which is twice as large as the crystal's primitive cell and folds its bands.", "r²SCAN can choose the wrong magnetic order, or give one to a crystal that really has none."], "caution": "Some of these results are doubtful; see the notes after them.", "values": {"formation_energy_eV_per_atom": -0.37, "energy_above_hull_meV_per_atom": 68, "cohesive_energy_eV_per_atom": 3.53, "band_gap_eV": 0.07, "gap_is_direct": false, "least_direct_gap_eV": 0.26, "density_g_per_cm3": 7.58, "volume_Å3_per_atom": 13.48, "magnetic_order": "antiferromagnetic", "kind_of_order_is_decided_in_this_method": true, "net_moment_μB_per_formula_unit": 0.0, "dimensions_of_bonding": 3, "is_polar": false, "nearest_neighbours_Å": {"Pd–O": 2.03, "Ag–O": 2.13}, "neighbours": {"Ag": "4 O at 2.13 Å [AgO₄ square, angles 79 to 101°]", "Pd": "4 O at 2.03 Å [PdO₄ square, angles 84 to 96°]", "O": "2 Pd at 2.03 Å and 2 Ag at 2.13 Å"}, "shortest_distances_of_other_pairs_Å": {"Ag–Pd": 3.15, "Ag–Ag": 3.52, "Pd–Pd": 3.52}, "lowest_mixture_of_other_formulas": [{"formula": "AgPd3O6", "space_group": "Cmmm", "share_of_atoms": 0.625, "formation_energy_eV_per_atom": -0.489, "structure_is_from": "OQMD"}, {"formula": "Ag3O", "space_group": "P-31m", "share_of_atoms": 0.25, "formation_energy_eV_per_atom": -0.128, "structure_is_from": "the Materials Project"}, {"formula": "PdO", "space_group": "P4_2/mmc", "share_of_atoms": 0.125, "formation_energy_eV_per_atom": -0.586, "structure_is_from": "the Materials Project"}], "energy_above_that_mixture_meV_per_atom": 41}, "structure": {"cell": {"a": 4.451, "c": 10.885}, "sites": [["Ag", "4a", 0, 0, 0], ["Pd", "4b", 0, 0, 0.5], ["O", "8f", 0.2721, 0.25, 0.125]], "relaxed_in": "r²SCAN", "before_relaxation": {"source": "a calculated one from the Alexandria database", "space_group": "I4_122", "cell": {"a": 4.552, "c": 10.948}, "sites": [["Ag", "4a", 0, 0, 0], ["Pd", "4b", 0, 0, 0.5], ["O", "8f", 0.2723, 0.25, 0.125]]}}, "notes_on_the_results": {"notes": ["Through its 4 O, Ag shares edges with 2 Pd, and corners with 4 Ag (Ag–O–Ag 111°) and 4 Pd. Through its 4 O, Pd shares edges with 2 Ag, and corners with 4 Ag and 4 Pd (Pd–O–Pd 120°).", "The crystal lies 68 meV per atom above another structure of this formula, one from the Materials Project in space group P2/m. That structure has a formation energy of −0.437 eV per atom and 13.2 Å³ per atom, and is listed with 8 atoms in its primitive cell. On its own mesh of k-points, that structure's gap is 0.3 eV in r²SCAN (a full calculation, which looks between those k-points, may find it up to 1 eV narrower, or closed).", "In its magnetic order, a distortion strains the crystal by up to 0.5% and shifts atoms by up to 0.02 Å, which is averaged out in the structure that is given.", "Without a U, the gap in r²SCAN of a compound with moments on an open d shell can be several times too narrow."]}, "run_times": {"relaxation_and_ground_state": ["The learned potential PET-MAD, first guess at the structure, which DFT may not use (8 atoms): 22 s on 4 vCPUs (Intel Xeon).", "r²SCAN single point, 10 runs: from 5 s (8 atoms, 200 k-points, light settings) to 64 s (16 atoms, 100 k-points, spin-polarised, light settings) on 4 vCPUs (Intel Xeon), summing to 3.8 min.", "r²SCAN single point, 6 runs (16 atoms, spin-polarised): from 8 s (128 k-points, light settings) to 38 s (512 k-points) on 16 vCPUs, summing to 1.9 min.", "r²SCAN relaxation, 2 runs (spin-polarised, 5 steps): 11 s (8 atoms, 400 k-points) and 60 s (16 atoms, 240 k-points) on 16 vCPUs (Intel Xeon).", "r²SCAN single point with band energies, 3 runs (16 atoms, 512 k-points, spin-polarised): from 68 s (bands at 35 k-points) to 2.3 min (bands at 284 k-points) on 16 vCPUs (Intel Xeon), summing to 4.7 min.", "Together these used 2.4 vCPU-hours."]}}